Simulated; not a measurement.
{"material": "perovskite SrTiO₃ with 3 Hf for Ti in 8 formula units, with its cations in a quasi-random order, stress-free", "wanted": "its permittivity, soft modes and gap, as a capacitor's dielectric", "series": ["perovskite SrTiO₃ with 3 M for Ti in 8 formula units, with its cations in a quasi-random order, stress-free: M changes", "perovskite SrTiO₃ with n times 1 Hf for Ti, with its cations in a quasi-random order, stress-free: the share changes", "perovskite ATiO₃ with 3 Hf for Ti in 8 formula units, with its cations in a quasi-random order, stress-free: A changes"], "method": "Plane-wave PAW DFT in VASP 6.6.1 (a patched build, r10), at 0 K and without spin, in a neutral periodic cell, Sr₈Ti₅Hf₃O₂₄. It has a cutoff of 600 eV, mostly the GW potentials, a correction for Pulay stress, and 8 k-points, moved a quarter of a step off Γ. Its cations' order is the one in that cell whose pair correlations are nearest to a random alloy's. The learned potential PET-MAD searched for distortions from 34 shaken starts, and PBEsol relaxed its lowest 2 minima and went on from the lowest. As the cell repeats, its added Hf atoms form endless sheets of sites under 4 Å apart. Each functional relaxed the atoms and the lattice itself, and went on downhill wherever a vibration at Γ was unstable, alone or with a strain, whose stiffness was taken from the learned potential. So only distortions with this cell's period were tried. Force constants are by central differences: along all 117 directions in PBEsol, and along the soft and polar ones (22 in r²SCAN+rVV10 and 24 in the LDA) in the others, with PBEsol's between the rest. Optical permittivities and Born charges are by perturbation theory, which VASP doesn't have for meta-GGAs. So each permittivity that is labelled r²SCAN+rVV10 has that functional's structure and forces, but PBEsol's optical part and Born charges on that structure. For fields of 1 MV/cm, the atoms are relaxed at fixed strain under the field's forces on their zero-field Born charges, with the symmetry that the field leaves. Gaps are on a finer mesh through Γ. A hybrid's is for the r²SCAN+rVV10 structure, as PBEsol's gap there plus the hybrid's change from it on a coarse mesh. The dielectric-dependent hybrid is PBE0 with its share of exact exchange set to 1 over PBEsol's mean optical permittivity there.", "definitions": "Permittivities are relative and at fixed strain, for one domain with classical ions at 0 K, and have no part from moving walls, hopping defects or carriers. a, b and c are the conventional axes of the ideal perovskite structure, as this cell deforms them. Where it shears them, values along a, b and c are along the three perpendicular directions that lie nearest to them. A mean is a third of the trace. A numerical range is for every force constant being 0.1 eV/Å² stiffer or softer, and a permittivity is given as over a value where a direction that carries a dipole is too flat to resolve. The permittivity between two fields is the change in electric displacement over the change in field, each applied to the relaxed cell. An axis's soft mode is the lowest transverse vibration that gives at least a tenth of the ions' permittivity along it, or else the one that gives most. Where several give about a tenth, a slight change in the forces can change which that is. A negative frequency is an imaginary one. A polar distortion is one that allows a polarisation which the ions on their ideal sites wouldn't, and may be only a dopant's off-centring. Shifts are from the nearest ideal sites, less the anions' mean shift. Their polarisation has no part from the electrons, and includes that of the atoms that move around a dopant or vacancy, which isn't ferroelectricity. Space groups hold within 0.012 Å, and coordinations are Hoppe's effective ones. A cell's framework is the bonds of the cations on Ti's sites, up to 1.3 times each one's mean length. The cell counts as its phase while it keeps most of the ideal framework's bonds, gains few others, and keeps roughly its shape, so it may be tilted, distorted, or rebuilt around a dopant.", "known_errors": ["Against measurements, where the first method is judged by marks that were set beforehand. In these checks alone, a cell with any polar distortion counts as having a 1/ε of 0, since none of the measured crystals is ferroelectric.", "1/ε of titanates and KTaO₃ at room temperature, in r²SCAN+rVV10, PBEsol and the LDA: 5 values are off by a mean 46%, 61% and 32%, or with signs −43%, −61% and −12% (mark 20%). That misses. Scored again afterwards, with each polar cell's own permittivity: 5 values are off by a mean 36%, 42% and 32%, or with signs −33%, −41% and −12%.", "1/ε of rutile, titanates and BaZrO₃ under 50 K, in r²SCAN+rVV10, PBEsol and the LDA: 6 values are off by a mean 32%, 49% and 31%, or with signs −27%, −49% and −2.7% (mark 20%). That misses.", "1/ε between undoped oxides or their axes, in r²SCAN+rVV10, PBEsol and the LDA: 20 changes are off by 23%, 24% and 26% of their mean size (mark 50%); the sign is right in 20, 20 and 20 of 20 (mark 80%). That passes. Scored again afterwards, with each polar cell's own permittivity: 20 changes are off by 24%, 26% and 26% of their mean size; the sign is right in 20, 19 and 20 of 20.", "1/ε with doping or alloying, in rutile, perovskites and MgO, where Al in rutile has only a sign, in r²SCAN+rVV10, PBEsol and the LDA: 7 changes are off by 132%, 122% and 136% of their mean size (mark 50%); the sign is right in 8, 5 and 7 of 10 (mark 80%). That misses. Scored again afterwards, with each polar cell's own permittivity: 7 changes are off by 62%, 72% and 63% of their mean size; the sign is right in 8, 6 and 7 of 10.", "Whether a crystal, alloy or strained film is ferroelectric when cold, in r²SCAN+rVV10, PBEsol and the LDA: it's right in 17, 15 and 17 of 19 (mark 80%). That passes.", "SrTiO₃'s permittivity between ±1 MV/cm at room temperature, from a fit that is probably extrapolated, and which of two directions in rutile a field lowers more, in r²SCAN+rVV10, PBEsol and the LDA: 1 value is off by 39%, 54% and 17%, or with signs 39%, 54% and 17% (mark 30%); the sign is right in 1, 1 and 1 of 1 (mark 100%). That misses.", "Undoped oxides' soft modes at room temperature, in r²SCAN+rVV10, PBEsol and the LDA: 11 values are off by a mean 17%, 27% and 15%, or with signs −14%, −27% and −9% (mark 15%). That misses.", "Undoped oxides' lattice constants at room temperature, in r²SCAN+rVV10, PBEsol and the LDA: 12 values are off by a mean 0.2%, 0.3% and 1.2%, or with signs −0.2%, −0.3% and −1.2% (mark 0.5%). That passes.", "Undoped oxides' optical permittivity, which for the first method is PBEsol's on its structure, in r²SCAN+rVV10, PBEsol and the LDA: 7 values are off by a mean 15%, 16% and 15%, or with signs 15%, 16% and 15% (mark 10%). That misses.", "Undoped oxides' gaps, mostly optical ones, in HSE06, the dielectric-dependent hybrid, r²SCAN+rVV10, PBEsol and the LDA: 18 values are off by a mean 8%, 6%, 29%, 42% and 40%, or with signs −2.6%, 3.0%, −29%, −42% and −40% (mark 10%); 11 changes are off by 38%, 20%, 38%, 48% and 43% of their mean size (mark 50%); the sign is right in 10, 11, 10, 9 and 10 of 11 (mark 80%). That passes.", "Undoped SrTiO₃ is slightly ferroelectric here in r²SCAN+rVV10 and PBEsol, but not in the LDA, so a change that undoes this can raise its permittivity. The real crystal isn't polar even when cold, because of its ions' quantum motion, which is left out here.", "A ferroelectric cell's permittivity is that of one frozen domain. So a dopant or strain that makes it more polar can lower it here, and yet raise it at room temperature, by bringing the Curie point nearer. No such permittivity has a check against measurements.", "A finer k-mesh moved a soft mode's force constant by up to 0.1 eV/Å² in rutile, anatase and SrTiO₃, which is about 3% of a permittivity of 100, and 30% of one of 1,000. Equivalent axes can differ by as much. Four cases were repeated whole on finer meshes, which moved their gaps by under 1%.", "In the first 63 repeats in Quantum ESPRESSO, with other potentials, PBEsol's 1/ε differed by a median 3%. Soft crystals differed more: KTaO₃'s permittivity was about 330 here and 2,500 there, and BaO's 109 and 75.", "A doped cell is one arrangement, and not an average over them. So the arrangement, and the cell's shape, can decide the sign of a change, and of a trend with the share.", "The learned potential slightly favours polar forms. Of the first 135 cells that were searched again from another seed, two ended lower, by 1 and 4 meV per formula unit. "], "doubts": ["Some of these results are doubtful; see the notes after them."], "static_permittivity_along_a_b_c": {"r²SCAN+rVV10": [75.4, 77.4, 53.5], "PBEsol": [67.9, 69.9, 60.2], "LDA": [92.5, 97.7, 68.9]}, "mean_static_permittivity": {"r²SCAN+rVV10": 68.8, "PBEsol": 66.0, "LDA": 86.3}, "principal_static_permittivities": {"r²SCAN+rVV10": [52.6, 68.5, 85.2], "PBEsol": [54.3, 70.2, 73.4], "LDA": [64.0, 95.7, 99.3]}, "optical_permittivity_along_a_b_c": {"PBEsol on the r²SCAN+rVV10 structure": [5.32, 5.33, 5.37], "PBEsol": [5.28, 5.29, 5.35], "LDA": [5.41, 5.42, 5.45]}, "along b (the most polarisable axis in PBEsol)": {"static_permittivity's_numerical_range": {"r²SCAN+rVV10": [73.3, 83.9], "PBEsol": [66.2, 76.5], "LDA": [91.2, 111]}, "permittivity_between_fields_of_±1_MV_per_cm": {"r²SCAN+rVV10": 179, "PBEsol": 195, "LDA": 170}, "polarisation_gained_in_each_field_uC_per_cm2": {"r²SCAN+rVV10": [5.29, 26.24], "PBEsol": [5.07, 29.2], "LDA": [6.14, 23.78]}, "energy_stored_in_each_field_J_per_cm3": {"r²SCAN+rVV10": [2.47, 4.8], "PBEsol": [2.4, 7.02], "LDA": [2.8, 5.64]}}, "soft_mode_along_a_b_c_per_cm": {"r²SCAN+rVV10": [90, 149, 190], "PBEsol": [82, 81, 185], "LDA": [82, 81, 182]}, "its_share_of_the_ions'_permittivity": {"r²SCAN+rVV10": [0.13, 0.16, 0.29], "PBEsol": [0.13, 0.11, 0.21], "LDA": [0.2, 0.15, 0.18]}, "the_cell's_lowest_and_highest_optical_vibration_per_cm": {"PBEsol": [46, 842]}, "gap_eV": {"r²SCAN+rVV10": 2.75, "PBEsol": 2.44, "LDA": 2.27, "HSE06": 3.88, "dielectric-dependent hybrid": 4.05}, "dielectric-dependent_hybrid's_share_of_exact_exchange": 0.187, "space_group": {"r²SCAN+rVV10": "P1, with a polar distortion", "PBEsol": "P1, with a polar distortion", "LDA": "P1, with a polar distortion"}, "a_b_c_A": {"r²SCAN+rVV10": [3.962, 3.963, 3.983], "PBEsol": [3.961, 3.962, 3.973], "LDA": [3.916, 3.918, 3.944]}, "angles_deg": {"r²SCAN+rVV10": [90.1, 89.9, 90.0], "PBEsol": [90.1, 89.9, 90.0], "LDA": [90.1, 89.8, 89.9]}, "volume_per_formula_unit_A3": {"r²SCAN+rVV10": 62.54, "PBEsol": 62.34, "LDA": 60.51}, "mean_polar_shift_of_Ti_along_a_b_c_A": {"r²SCAN+rVV10": [-0.068, 0.068, 0.041], "PBEsol": [-0.081, 0.082, 0.046], "LDA": [-0.057, 0.056, 0.034]}, "polarisation_of_the_ions'_shifts_by_formal_charges_uC_per_cm2": {"r²SCAN+rVV10": 11.1, "PBEsol": 13.8, "LDA": 9.9}, "mean_angle_at_the_anions_that_join_octahedra_deg": {"r²SCAN+rVV10": 165.5, "PBEsol": 164.1, "LDA": 164.0}, "what_explains_them_in_r²SCAN+rVV10": {"by_element": {"Sr": {"mean_bond_A": 2.723, "shortest_bond_A": 2.494, "coordination": 10.1, "largest_shift_A": 0.15, "mean_PBEsol_born_charge_along_a_b_c_e": [2.51, 2.51, 2.59]}, "Hf": {"mean_bond_A": 2.057, "shortest_bond_A": 2.026, "coordination": 6.0, "largest_shift_A": 0.03, "mean_PBEsol_born_charge_along_a_b_c_e": [6.01, 6.02, 6.49]}, "Ti": {"mean_bond_A": 1.954, "shortest_bond_A": 1.871, "coordination": 5.7, "largest_shift_A": 0.13, "mean_PBEsol_born_charge_along_a_b_c_e": [6.43, 6.44, 6.27]}, "O": {"largest_shift_A": 0.48, "mean_PBEsol_born_charge_along_a_b_c_e": [-2.93, -2.93, -2.98]}}, "framework's_bonds": {"ideal": 48, "lost": 0, "new": 0}, "valence_edge": {"over_the_mean_potential_at_the_oxygen_cores_eV": 121.91, "elements'_shares": {"O": 0.97}}, "conduction_edge": {"over_the_mean_potential_at_the_oxygen_cores_eV": 124.66, "elements'_shares": {"Ti": 0.9, "O": 0.07}}}, "changes": {"from": "perovskite SrTiO₃, stress-free", "1000 over the mean static permittivity": {"r²SCAN+rVV10": 13.0, "PBEsol": 12.1, "LDA": 10.1, "methods_agree_on_the_sign": "yes"}, "the permittivity between fields of ±1 MV/cm along the most polarisable axis": {"r²SCAN+rVV10": -60.0, "PBEsol": -72.0, "LDA": -25.0, "methods_agree_on_the_sign": "yes"}, "the gap, in eV": {"r²SCAN+rVV10": 0.37, "PBEsol": 0.32, "LDA": 0.29, "HSE06": 0.39, "dielectric-dependent hybrid": 0.63, "methods_agree_on_the_sign": "yes"}}, "r²SCAN+rVV10_structure": {"cell_A": [[7.924, 0.002, 0.008], [0.002, 7.926, -0.006], [0.008, -0.006, 7.967]], "fractional_positions": {"Sr": "0.9992 0.0042 0.9937; 0.9995 0.9968 0.5162; 0.0001 0.5087 0.9926; 0.0042 0.5083 0.5139; 0.4898 0.9991 0.9888; 0.4955 0.9966 0.5113; 0.4917 0.5078 0.9877; 0.4954 0.5027 0.5090", "Hf": "0.2504 0.2506 0.2506; 0.7508 0.2496 0.2506; 0.7489 0.7494 0.2497", "Ti": "0.2411 0.2564 0.7489; 0.2487 0.7514 0.2597; 0.2442 0.7559 0.7580; 0.7405 0.2592 0.7509; 0.7439 0.7587 0.7514", "O": "0.2329 0.2423 0.9907; 0.0019 0.1928 0.2693; 0.2991 0.9913 0.2516; 0.2763 0.2528 0.5080; 0.0060 0.2555 0.7281; 0.2447 0.9964 0.7440; 0.2579 0.7524 0.9931; 0.0083 0.7964 0.2401; 0.2027 0.5071 0.2453; 0.2442 0.7456 0.4985; 0.0036 0.7405 0.7544; 0.2590 0.4984 0.7517; 0.7789 0.2663 0.9905; 0.5010 0.3043 0.2290; 0.6977 0.9985 0.2250; 0.7314 0.2245 0.5091; 0.5044 0.2416 0.7710; 0.7596 0.9940 0.7704; 0.7457 0.7229 0.9906; 0.4925 0.7016 0.2554; 0.8053 0.4994 0.2717; 0.7578 0.7683 0.5079; 0.5017 0.7557 0.7425; 0.7435 0.4958 0.7292"}}, "notes_on_the_results": {"doubts": ["In r²SCAN+rVV10, PBEsol and the LDA a field of 1 MV/cm seems to switch the cell to another polarisation or form, which may even lie slightly lower, so the permittivity between the fields includes that jump, and may not be reversible.", "In r²SCAN+rVV10, PBEsol and the LDA the cell is polar, so its permittivity may be a frozen ferroelectric's, and far from that at room temperature."]}, "run_times": ["a search with the learned potential PET-MAD, 3 runs (20 to 40 atoms): 61 to 218 s each on 16 vCPUs (AMD EPYC).", "PBEsol relaxation in VASP, 3 runs (40 atoms): 333 to 479 s each on 32 vCPUs (AMD EPYC).", "PBEsol forces on displaced atoms in VASP, 13 runs (40 atoms): 1,188 to 2,790 s each on 32 vCPUs (AMD EPYC, Intel Xeon).", "r²SCAN+rVV10 relaxation in VASP (40 atoms): 1,646 s on 32 vCPUs (Intel Xeon).", "PBEsol permittivity and Born charges by perturbation theory in VASP, 2 runs (40 atoms): 1,598 to 1,977 s each on 32 vCPUs (AMD EPYC).", "r²SCAN+rVV10 forces on displaced atoms in VASP, 10 runs (40 atoms): 748 to 1,289 s each on 32 vCPUs (AMD EPYC, Intel Xeon).", "r²SCAN+rVV10 relaxation under constant forces in VASP, 7 runs (40 atoms): 888 to 1,882 s each on 32 vCPUs (AMD EPYC, Intel Xeon).", "r²SCAN+rVV10 levels on a fine mesh in VASP (40 atoms): 775 s on 32 vCPUs (AMD EPYC).", "PBEsol relaxation under constant forces in VASP, 2 runs (40 atoms): 616 to 1,185 s each on 32 vCPUs (AMD EPYC, Intel Xeon).", "PBEsol levels on a fine mesh in VASP, 2 runs (40 atoms): 821 to 825 s each on 32 vCPUs (AMD EPYC).", "LDA relaxation in VASP (40 atoms): 843 s on 32 vCPUs (AMD EPYC).", "LDA forces on displaced atoms in VASP, 4 runs (40 atoms): 169 to 1,724 s each on 32 vCPUs (AMD EPYC, Intel Xeon).", "LDA permittivity and Born charges by perturbation theory in VASP (40 atoms): 1,364 s on 32 vCPUs (AMD EPYC).", "LDA relaxation under constant forces in VASP, 2 runs (40 atoms): 284 to 1,084 s each on 32 vCPUs (AMD EPYC, Intel Xeon).", "LDA levels on a fine mesh in VASP (40 atoms): 758 s on 32 vCPUs (AMD EPYC).", "HSE06 single point in VASP, 3 runs (20 to 40 atoms): 371 to 1,529 s each on 32 vCPUs (AMD EPYC).", "dielectric-dependent hybrid single point in VASP (40 atoms): 2,798 s on 32 vCPUs (AMD EPYC).", "PBEsol relaxation in VASP, 4 runs (20 atoms): 121 to 316 s each on 16 vCPUs (AMD EPYC, Intel Xeon).", "PBEsol forces on displaced atoms in VASP, 4 runs (20 atoms): 451 to 1,289 s each on 16 vCPUs (AMD EPYC, Intel Xeon).", "r²SCAN+rVV10 relaxation in VASP, 3 runs (20 atoms): 293 to 1,237 s each on 16 vCPUs (AMD EPYC).", "PBEsol permittivity and Born charges by perturbation theory in VASP, 2 runs (20 atoms): 544 to 1,308 s each on 16 vCPUs (AMD EPYC).", "r²SCAN+rVV10 forces on displaced atoms in VASP, 5 runs (20 atoms): 593 to 840 s each on 16 vCPUs (AMD EPYC).", "LDA relaxation in VASP, 2 runs (20 atoms): 301 to 856 s each on 16 vCPUs (AMD EPYC).", "LDA forces on displaced atoms in VASP, 5 runs (20 atoms): 120 to 584 s each on 16 vCPUs (AMD EPYC).", "PBEsol levels on a fine mesh in VASP, 2 runs (20 atoms): 176 to 229 s each on 16 vCPUs (AMD EPYC)."]}